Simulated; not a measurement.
{"formula": "AgIn4Sn4", "space_group": "I-42m", "property": "Mössbauer parameters", "of": {"nucleus": "119Sn"}, "method": {"name": "r²SCAN", "program": "dft", "known_error": "In our tests its isomer shifts missed 27 measured ones by 0.12 mm/s on average, and its splittings were typically a quarter off, and too large for tin(II)."}, "notes": ["The parameters are for atoms at rest. Velocities are for the γ ray of 23.87 keV. The splitting has the sign of eQVzz, for the excited level's tabulated quadrupole moment Q of −132 mb (Stone, IAEA, INDC(NDS)-0833, 2021).", "The isomer shift is against CaSnO₃ or SnO₂, from the density at the nucleus by a straight line that is fitted to the measured shifts of 27 sites. How well it ranks similar crystals hasn't been tested.", "Spin–orbit coupling is left out, which can move the gradients at and beside In and Sn. In our tests it moved some heavy elements' by next to nothing, and Bi's in Bi₂Se₃ by over half.", "The remaining notes are on the crystal's structure and ground state.", "r²SCAN puts grey tin, the reference for Sn, about 0.1 eV per atom too far below white tin, the metal (against the real difference in Mehl et al., arXiv:2010.07168). So a metal's formation energy can be about 0.1 eV too high for each Sn atom, as our fit to measured intermetallics also finds, with a wide scatter. That changes its energy above the hull only where elemental Sn is a competing phase."], "caution": "The crystal's structure or ground state is in some doubt; see the notes after the results.", "values": {"sites": {"Sn": {"isomer_shift_mm_per_s": 2.46, "quadrupole_splitting_mm_per_s": 0.19, "Vzz_1e21_V_per_m2": -2.31, "asymmetry": 0.08, "Vzz_axis": "at 13° to its shortest bond (to Ag)"}}}, "structure": {"cell": {"a": 6.301, "c": 12.381}, "sites": [["Ag", "2a", 0, 0, 0], ["In", "8i", 0.2346, 0.2346, 0.3712], ["Sn", "8i", 0.2625, 0.2625, 0.1301]], "relaxed_in": "r²SCAN", "starting_structure": "a calculated one from the Alexandria database"}, "ground_state": {"method": "r²SCAN", "program": "dft", "energy_above_hull_meV_per_atom": 104, "magnetic_order": "none"}, "notes_on_the_results": {"notes": ["At Sn, a coarser mesh of k-points changes the quadrupole splitting by 0.01 mm/s.", "By Löwdin's projections, Sn's valence shell holds 1.46 s and 2.53 p electrons, of which the p orbital along the axis of Vzz holds 0.88 electrons, and the two across it 0.83 each on average. These counts move charge from anions to cations, so they compare only between sites with like neighbours, and to about 0.03 electron. In our tests an imbalance of under 0.2 electron followed the gradient poorly. In a few test crystals an s electron was worth about +3.6 mm/s of shift, and a p electron −0.4.", "The remaining notes are on the crystal's structure and ground state.", "The crystal's relaxation moved far from the starting structure."]}, "run_times": {"this_property": ["r²SCAN single point with electric field gradients (9 atoms, 1,600 k-points): 56 s on 16 vCPUs (Intel Xeon).", "r²SCAN single point with electric field gradients (9 atoms, 800 k-points): 56 s on 4 vCPUs (Intel Xeon).", "r²SCAN single point (9 atoms, 392 k-points): 81 s on 4 vCPUs (Intel Xeon).", "Together these used 24 vCPU-minutes."]}}